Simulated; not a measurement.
{"formula": "La5Cu2Ag5", "space_group": "C2/m", "property": "orbital make-up of the electronic states", "method": {"name": "r²SCAN, with Löwdin's projections of the states", "program": "our DFT code", "known_error": "In our tests on 61 crystals, our DFT code and VASP agreed within 0.05 eV on a centre and 1 point on a share nine times in ten, but another choice of orbitals often changes a share by 10 to 60% of itself, and typically moves a centre by 0.1 eV, or by 0.3 for an early metal's d and 0.7 for a metal's p."}, "notes": ["Our DFT code projects the states on free atoms' orbitals, made orthogonal by Löwdin's method, and our own script averages over energy, so counts and shares are approximate.", "A shell's centre is the mean energy of the middle 80% of its filled states, over all its element's atoms, and its marks are the means around their 10% and 90% points. Its count includes its share of the bonds, so a formally empty shell has one too.", "Energies are from the Fermi level, and states are counted down to −12 eV, or −17 for La 5d. A shell may have gaps between its marks, so its centre is a mean and needn't be a level. Weight in a distant band can pull a mark far out, and the centre too.", "Densities of states are of both spins, and are converged to about 5%, except beside narrow peaks and in dips. Those at the Fermi level are averaged over about 0.1 eV, so beside a steep edge they take in its tail.", "The rest of the states lies in shells that aren't named, such as most elements' outer s, or in no orbital, as between the atoms. Most metals' empty p shells aren't projected on, so their neighbours' counts and shares take in part of that weight.", "The d shell of La is wide enough to take in part of the neighbours' states, so its weight in the filled states and at the Fermi level can be too high.", "The f shell of La is empty in the free atom, so its count is mixed in from other states, and its weight in the filled states and at the Fermi level depends much on the projection."], "values": {"filled_shells": {"La 5d": {"electrons_per_atom": 2.3, "centre_eV": -1.83, "lower_mark_eV": -5.0, "upper_mark_eV": -0.2}, "La 4f": {"electrons_per_atom": 0.1, "centre_eV": -1.78, "lower_mark_eV": -5.4, "upper_mark_eV": -0.1}, "Cu 3d": {"electrons_per_atom": 9.7, "centre_eV": -3.1, "lower_mark_eV": -3.8, "upper_mark_eV": -2.7}, "Ag 4d": {"electrons_per_atom": 9.7, "centre_eV": -5.27, "lower_mark_eV": -5.8, "upper_mark_eV": -4.5}}, "states_at_the_fermi_level_per_eV_per_atom": 0.76, "mean_states_per_eV_per_atom_in_ranges_from_the_fermi_level": {"−1.5 to 0 eV": 0.54, "−0.3 to 0 eV": 0.72, "0 to 0.3 eV": 0.86, "0 to 1.5 eV": 1.18}, "shares_at_the_fermi_level_percent": {"La 5d": 67, "La 4f": 7, "Ag 4d": 3, "Cu 3d": 1, "the rest": 23}, "states_at_the_fermi_level_per_eV_per_atom_of_its_element": {"La 5d": 1.21, "La 4f": 0.12, "Cu 3d": 0.054, "Ag 4d": 0.049}}, "structure": {"cell": {"a": 16.559, "b": 4.283, "c": 11.866, "beta": 132.59}, "sites": [["La", "2a", 0, 0, 0], ["La", "4i", 0.1022, 0, 0.4057], ["La", "4i", 0.199, 0, 0.8144], ["Cu", "4i", 0.3577, 0, 0.7412], ["Ag", "2d", 0, 0.5, 0.5], ["Ag", "4i", 0.26, 0, 0.3331], ["Ag", "4i", 0.4349, 0, 0.1497]], "relaxed_in": "r²SCAN", "starting_structure": "a calculated one from the Alexandria database"}, "ground_state": {"method": "r²SCAN", "program": "our DFT code", "energy_above_hull_meV_per_atom": 38, "magnetic_order": "none"}, "notes_on_the_results": {"notes": ["Within 1.5 eV of the Fermi level the density of states, per eV and atom and averaged over about 0.1 eV, is highest (2.00) at the upper end of that range. Within 1.5 eV of the Fermi level it is lowest (0.25) at −1.45 eV."]}, "run_times": {"this_property": ["Our DFT code, r²SCAN single point with density of states (12 atoms, 9×9×9 k-mesh, 16×16×16 k-mesh for the density of states): 3.9 min on 16 vCPUs (AMD EPYC)."]}}